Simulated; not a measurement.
{"formula": "ZnFeO3", "space_group": "P-1", "property": "refractive index and optical absorption", "method": {"name": "r²SCAN+U by independent particles, moved to HSE06's gap, without excitons, local fields, phonons or spin–orbit coupling", "program": "dft", "known_error": "We have no test on magnets, and in our tests on 54 other crystals with direct gaps over 1.2 eV, it missed the refractive index measured below the gap by 3% on average."}, "notes": ["The onsets share the error of HSE06's gap. In our tests on 44 magnetic insulators of 3d metals, HSE06 missed the measured gap, mostly an edge of absorption, by 0.7 eV on average, and was usually too wide.", "Coordinates of k are in the reciprocal axes of the conventional cell.", "The remaining notes are on the crystal's structure and ground state.", "In our tests on oxides, the gap in r²SCAN with a U missed measured ones by 0.5 eV on average, and was about as often too wide as too narrow.", "r²SCAN+U can choose the wrong magnetic order, or give one to a crystal that really has none."], "caution": "Some of these results are doubtful; see the notes after them.", "structure": {"cell": {"a": 4.947, "b": 5.004, "c": 5.323, "alpha": 62.48, "beta": 65.92, "gamma": 62.9}, "sites": [["Zn", "2i", 0.1352, 0.1344, 0.0901], ["Fe", "2i", 0.3463, 0.3406, 0.4625], ["O", "2i", 0.0814, 0.4452, 0.2506], ["O", "2i", 0.2653, 0.9627, 0.7319], ["O", "2i", 0.449, 0.7161, 0.2697]], "relaxed_in": "r²SCAN+U (U = 2.5 eV on Fe)", "starting_structure": "a calculated one from the Materials Project"}, "values": {"refractive_index_at_long_wavelengths": 2.75, "electronic_permittivity": 7.56, "refractive_index_at_589_nm": 3.72, "refractive_index_at_589_nm_by_polarisation": {"at 55° from c": 2.91, "at 37° from b": 3.83, "at 34° from a": 4.3}, "birefringence_at_long_wavelengths": 0.757, "birefringence_at_589_nm": 1.397, "abbe_number": null, "onset_of_direct_absorption_at_1_per_μm_eV": 2.08, "onset_above_band_gap_eV": 0.14, "onset_of_direct_absorption_at_10_per_μm_eV": 2.15, "direct_absorption_at_589_nm_per_μm": 6.2, "efficiency_of_an_ideal_solar_cell_0.5_μm_thick_by_direct_absorption_percent": 19.3}, "ground_state": {"method": "r²SCAN+U", "program": "dft", "energy_above_hull_meV_per_atom": 107, "magnetic_order": "antiferromagnetic", "kind_of_order_is_decided_in_this_method": false}, "notes_on_the_results": {"notes": ["Every transition is moved up by 1.09 eV, which makes the least direct gap 2.08 eV, as in HSE06. The band gap in HSE06 is 1.94 eV, and without phonons nothing is absorbed between the two.", "The transition across r²SCAN+U's least direct gap, at a point near k = (0.27, 0.48, 0), is weak: its Kane energy 2|p|²/m is 0.09 eV, as a mean over polarisations. No transition at that point up to 3.0 eV higher has a mean Kane energy of 1 eV. But absorption is strong just above that gap, so the transition across the least direct gap doesn't describe the edge.", "The polarisations' onsets lie close together: their spread, from where one reaches 1 per μm to where all do, is 0.01 eV.", "Up to 9 eV, the mean ε₂, smoothed by 0.1 eV, has peaks of 3.9 at 2.3 eV, 9.9 at 2.8 eV, 9.4 at 3.5 eV and 7.4 at 4.3 eV.", "Light of 589 nm lies above the direct gap, so the index there is the real part of a complex one, which we haven't tested and which can change fast with the wavelength. The mean index rises by 0.6098 from 656 to 486 nm, for an Abbe number of 4.5, which doesn't count, since the crystal absorbs at or near those wavelengths.", "Sunlight (AM1.5G) offers 16.1 mA/cm² above the band gap of 1.94 eV, of which a film 500 nm thick on a mirror, with no reflection at its front, absorbs 12.9 by direct transitions. With only the radiative loss of a perfect absorber with that gap, a film's efficiency would be 19.3%. That is as uncertain as the absorption near the edge.", "The shift exceeds the gap that it corrects, so the strength of the absorption near the edge is uncertain. Where that absorption is strong, the index is uncertain too, even at long wavelengths. In a magnet one shift for all transitions is crude, and those within an ion's own shell, which colour many such crystals, are missing.", "The remaining notes are on the crystal's structure and ground state.", "The crystal's relaxation began in space group R-3 with 10 atoms in the primitive cell, and didn't keep that symmetry.", "The magnetic order is undecided, since the states that were compared may fill their orbitals differently.", "Against the structure on which the magnetic orders were first compared, the lowest one's relaxation strains the crystal by up to 4.7% and shifts atoms by up to 0.10 Å."]}, "run_times": {"this_property": ["HSE06 single point with band energies (10 atoms, 80 k-points, bands at 8 k-points, spin-polarised): 28 s on 16 vCPUs (AMD EPYC).", "r²SCAN+U single point with independent-particle optics (10 atoms, 392 k-points, 82 bands, k·p interpolation between the k-points, spin-polarised): 76 s on 16 vCPUs (AMD EPYC).", "r²SCAN+U single point with independent-particle optics (10 atoms, 392 k-points, 1 k-point for the optics, 23 empty bands, spin-polarised): 36 s on 16 vCPUs (AMD EPYC).", "Together these used 37 vCPU-minutes."]}}